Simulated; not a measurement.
{"formula": "V3SBr7", "space_group": "Cm", "property": "Bader charges", "method": {"name": "r²SCAN+U+rVV10 (U = 1 eV on V), with Bader's analysis of the density", "program": "our DFT code", "known_error": "In our tests on over 100 crystals, our DFT code's and VASP's mean charges of an element differed by 0.01 e in the median, and by about 0.3 e at most, in perchlorates, where our DFT code's match a calculation with all the electrons."}, "notes": ["Sites are numbered by element in the order of the structure's list, and are given only where an element's atoms differ by 0.05 e or more.", "A Bader charge is not an oxidation state: in a salt it's usually smaller, and in an alloy it also counts how the atoms share the space.", "Our own script averages the atoms' charges, and gives any maximum of the density on a bond between two like atoms of a non-metal or metalloid to those atoms.", "The remaining notes are on the crystal's structure and ground state.", "In our tests on five chlorides and bromides, the gap in r²SCAN with a U was up to 1.5 eV too narrow.", "r²SCAN+U+rVV10 can choose the wrong magnetic order, or give one to a crystal that really has none.", "With a U, an order of the d orbitals can distort a crystal far more than it really does."], "caution": "The crystal's structure or ground state is in some doubt; see the notes after the results.", "values": {"mean_charges_e": {"V": 1.6, "S": -0.92, "Br": -0.56}, "charges_of_unlike_sites_e": {"Br1": -0.54, "Br2": -0.56, "Br3": -0.59, "Br4": -0.54, "Br5": -0.55}, "mean_basin_volumes_Å3": {"V": 10.2, "S": 27.4, "Br": 31.7}}, "structure": {"cell": {"a": 12.836, "b": 7.232, "c": 6.035, "beta": 90.45}, "sites": [["V", "2a", 0, 0, 0], ["V", "4b", 0.2437, 0.2354, 0.9947], ["S", "2a", 0.1618, 0, 0.7916], ["Br", "2a", 0.3262, 0, 0.2542], ["Br", "2a", 0.665, 0, 0.7679], ["Br", "2a", 0.8287, 0, 0.2455], ["Br", "4b", 0.0811, 0.2443, 0.2443], ["Br", "4b", 0.4122, 0.2524, 0.7685]], "relaxed_in": "r²SCAN+U+rVV10 (U = 1 eV on V)", "starting_structure": "a calculated one, made by putting other elements into a structure from the Materials Project or the Crystallography Open Database and relaxing it with the learned potential PET-OMat"}, "ground_state": {"method": "r²SCAN+U+rVV10", "program": "our DFT code", "energy_above_hull_meV_per_atom": 28, "magnetic_order": "ferromagnetic", "kind_of_order_is_decided_in_this_method": false}, "notes_on_the_results": {"notes": ["The remaining notes are on the crystal's structure and ground state.", "The crystal's relaxation began in space group P3m1 with 11 atoms in the primitive cell, and didn't keep that symmetry.", "The magnetic order is undecided, since an order that lay near or below parallel spins in rougher runs has no final run on this structure."]}, "run_times": {"this_property": ["Our DFT code, r²SCAN+U+rVV10 single point with Bader charges (22 atoms, 72 k-points, spin-polarised): 3.1 min on 16 vCPUs (Intel Xeon)."]}}